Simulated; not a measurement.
{"formula": "Ba11Ta6S26", "space_group": "P1", "property": "relaxed structure and formation energy", "method": {"name": "r²SCAN+rVV10", "program": "dft"}, "notes": ["DFT took every step of the relaxation. No distortion of lower symmetry was looked for, except any that an order of spins or orbitals brings, so the crystal may be unstable against one.", "The values with spin–orbit coupling rest on a further run, with no atom moved. All the others leave it out.", "The hull is built from a list of measured and predicted phases of these elements, in the same method. Most of those were relaxed by a learned potential and then loosely by DFT, which in a few left the potential's cell as it was.", "In our tests the cohesive energies of 22 transition metals missed by 0.4 eV per atom on average, and a compound carries its elements' errors in proportion.", "A label such as Ba1 counts that element's sites, in the structure's order.", "The formation energy is relative to bcc Ba, bcc Ta and orthorhombic S₈.", "Our list of phases has no other structure of this formula, so none was compared."], "caution": "Some of these results are doubtful; see the notes after them.", "values": {"formation_energy_eV_per_atom": -1.869, "energy_above_hull_meV_per_atom": 22, "cohesive_energy_eV_per_atom": 5.46, "band_gap_eV": 0.92, "gap_is_direct": true, "least_direct_gap_eV": 0.92, "density_g_per_cm3": 5.04, "volume_Å3_per_atom": 26.26, "magnetic_order": "none", "formation_energy_with_spin_orbit_eV_per_atom": -1.868, "band_gap_with_spin_orbit_eV": 0.91, "least_direct_gap_with_spin_orbit_eV": 0.91, "dimensions_of_bonding": 3, "is_polar": true, "nearest_neighbours_Å": {"Ta–S": 2.23, "Ba–S": 2.99}, "neighbours": {"Ba1, Ba4, Ba7 and Ba9": "10 S at 2.99 to 3.81 Å", "Ba2": "7 S at 3.10 to 3.47 Å", "Ba3": "8 S at 3.14 to 3.40 Å", "Ba5, Ba6 and Ba10": "12 S at 3.24 to 3.88 Å [BaS₁₂ anticuboctahedron]", "Ba8": "9 S at 3.13 to 4.05 Å, 1 Ta at 3.81 Å and 1 Ba at 4.07 Å", "Ba11": "11 S at 3.25 to 3.56 Å [1 more S at 4.19 Å]", "Ta1, Ta4 and Ta6": "6 S at 2.26 to 2.74 Å [TaS₆ octahedron, uneven bonds, angles 78 to 100°]", "Ta2 and Ta5": "6 S at 2.35 to 2.54 Å [TaS₆ octahedron, angles 82 to 96°]", "Ta3": "6 S (5 at 2.23 to 2.62 and 1 at 2.97 Å) [TaS₆ octahedron, uneven bonds, angles 76 to 102°]", "S1, S7, S9, S13, S21 and S26": "1 Ta at 2.26 to 2.33 Å and 5 Ba at 3.19 to 3.58 Å", "S2, S6, S12, S15, S16, S18 and S25": "2 Ta at 2.40 to 2.64 Å (79 to 83° apart) and 4 Ba at 3.20 to 3.88 Å", "S3, S5, S8, S17 and S22": "2 Ta (1 at 2.35 to 2.40 and 1 at 2.68 to 2.97 Å) and 4 Ba at 3.21 to 3.58 Å", "S4": "5 Ba at 2.99 to 3.65 Å", "S10": "1 Ta at 2.23 Å and 3 Ba (1 at 3.35, 1 at 3.43 and 1 at 3.81 Å)", "S11, S14 and S20": "1 Ta at 2.28 to 2.33 Å and 4 Ba at 3.13 to 3.78 Å", "S19": "5 Ba (4 at 2.99 to 3.24 and 1 at 4.05 Å)", "S23 and S24": "1 Ta at 2.32 to 2.33 Å and 4 Ba (3 at 3.10 to 3.25 and 1 at 3.68 to 3.75 Å)"}, "shortest_distances_of_other_pairs_Å": {"Ta–Ta": 3.23, "Ba–Ta": 3.75}, "lowest_mixture_of_other_formulas": [{"formula": "Ba3Ta2S8", "space_group": "P2/m", "share_of_atoms": 0.907, "formation_energy_eV_per_atom": -1.834, "structure_is_from": "the Materials Project"}, {"formula": "BaS", "space_group": "Fm-3m", "share_of_atoms": 0.093, "formation_energy_eV_per_atom": -2.448, "structure_is_from": "the Materials Project"}], "energy_above_that_mixture_meV_per_atom": 22}, "structure": {"cell": {"a": 6.818, "b": 11.958, "c": 14.323, "alpha": 97.41, "beta": 102.66, "gamma": 90.5}, "sites": [["Ba", "1a", 0, 0, 0], ["Ba", "1a", 0.019, 0.7003, 0.2077], ["Ba", "1a", 0.1018, 0.3572, 0.2148], ["Ba", "1a", 0.2034, 0.0632, 0.418], ["Ba", "1a", 0.2986, 0.4274, 0.5978], ["Ba", "1a", 0.4172, 0.1315, 0.8153], ["Ba", "1a", 0.5058, 0.4904, 0.003], ["Ba", "1a", 0.6066, 0.1599, 0.2045], ["Ba", "1a", 0.7152, 0.5562, 0.4205], ["Ba", "1a", 0.7844, 0.921, 0.5958], ["Ba", "1a", 0.9052, 0.628, 0.8088], ["Ta", "1a", 0.233, 0.7346, 0.4769], ["Ta", "1a", 0.3605, 0.7881, 0.714], ["Ta", "1a", 0.4774, 0.8101, 0.954], ["Ta", "1a", 0.7288, 0.2317, 0.4788], ["Ta", "1a", 0.8777, 0.2835, 0.7114], ["Ta", "1a", 0.9726, 0.3194, 0.9443], ["S", "1a", 0.0276, 0.5038, 0.0224], ["S", "1a", 0.0645, 0.6708, 0.612], ["S", "1a", 0.0563, 0.1808, 0.6057], ["S", "1a", 0.0862, 0.0938, 0.2097], ["S", "1a", 0.1652, 0.384, 0.8099], ["S", "1a", 0.1712, 0.8688, 0.8272], ["S", "1a", 0.2093, 0.5561, 0.3907], ["S", "1a", 0.2762, 0.9247, 0.6057], ["S", "1a", 0.2744, 0.2515, 0.0225], ["S", "1a", 0.3251, 0.7509, 0.0628], ["S", "1a", 0.417, 0.8192, 0.3888], ["S", "1a", 0.4181, 0.6396, 0.8247], ["S", "1a", 0.4479, 0.3046, 0.3916], ["S", "1a", 0.5146, 1.0032, 0.0064], ["S", "1a", 0.5404, 0.6806, 0.6015], ["S", "1a", 0.5647, 0.1758, 0.6094], ["S", "1a", 0.6611, 0.8828, 0.8004], ["S", "1a", 0.6715, 0.3764, 0.8186], ["S", "1a", 0.7082, 0.4952, 0.211], ["S", "1a", 0.7034, 0.0514, 0.3988], ["S", "1a", 0.7657, 0.2515, 0.0296], ["S", "1a", 0.791, 0.4235, 0.6054], ["S", "1a", 0.8048, 0.7564, 0.0062], ["S", "1a", 0.9187, 0.7969, 0.406], ["S", "1a", 0.9205, 0.1378, 0.8187], ["S", "1a", 0.9579, 0.3097, 0.4053]], "relaxed_in": "r²SCAN+rVV10", "before_relaxation": {"source": "a calculated one from the Alexandria database", "space_group": "P1", "cell": {"a": 6.904, "b": 12.265, "c": 14.463, "alpha": 97.04, "beta": 103.03, "gamma": 90.11}, "sites": [["Ba", "1a", 0, 0, 0], ["Ba", "1a", 0.0042, 0.6883, 0.206], ["Ba", "1a", 0.0962, 0.3481, 0.2166], ["Ba", "1a", 0.2089, 0.0657, 0.4199], ["Ba", "1a", 0.2996, 0.4226, 0.601], ["Ba", "1a", 0.4211, 0.1269, 0.8176], ["Ba", "1a", 0.5001, 0.478, 0.0043], ["Ba", "1a", 0.6087, 0.1408, 0.2018], ["Ba", "1a", 0.7168, 0.5378, 0.4196], ["Ba", "1a", 0.7633, 0.903, 0.5847], ["Ba", "1a", 0.9031, 0.623, 0.8105], ["Ta", "1a", 0.221, 0.7227, 0.4779], ["Ta", "1a", 0.3586, 0.7875, 0.7153], ["Ta", "1a", 0.4897, 0.7988, 0.9578], ["Ta", "1a", 0.7343, 0.222, 0.4803], ["Ta", "1a", 0.8873, 0.2779, 0.7128], ["Ta", "1a", 0.9642, 0.314, 0.9447], ["S", "1a", 0.0165, 0.4956, 0.0196], ["S", "1a", 0.0699, 0.6603, 0.6145], ["S", "1a", 0.0721, 0.1825, 0.6105], ["S", "1a", 0.0759, 0.0902, 0.2099], ["S", "1a", 0.1592, 0.3836, 0.8112], ["S", "1a", 0.1771, 0.8541, 0.8327], ["S", "1a", 0.2258, 0.5507, 0.3902], ["S", "1a", 0.2493, 0.914, 0.6046], ["S", "1a", 0.269, 0.2474, 0.0227], ["S", "1a", 0.3602, 0.7352, 0.0704], ["S", "1a", 0.3948, 0.8229, 0.3967], ["S", "1a", 0.4342, 0.6379, 0.8295], ["S", "1a", 0.4583, 0.2894, 0.3855], ["S", "1a", 0.5065, 0.9914, 0.0039], ["S", "1a", 0.5327, 0.6741, 0.6042], ["S", "1a", 0.5817, 0.1623, 0.6079], ["S", "1a", 0.6567, 0.882, 0.7934], ["S", "1a", 0.6663, 0.3631, 0.8169], ["S", "1a", 0.7195, 0.4914, 0.2112], ["S", "1a", 0.7272, 0.0451, 0.4014], ["S", "1a", 0.7625, 0.2453, 0.0305], ["S", "1a", 0.7773, 0.4113, 0.6046], ["S", "1a", 0.8269, 0.7615, 0.005], ["S", "1a", 0.8999, 0.7704, 0.4044], ["S", "1a", 0.9297, 0.1368, 0.8214], ["S", "1a", 0.9701, 0.3061, 0.4142]]}}, "notes_on_the_results": {"notes": ["Through its 7 to 12 S, each Ba shares faces with 3 to 9 Ba and 1 to 6 Ta, edges with 0 to 5 Ba and 0 to 1 Ta, and corners with 3 to 9 Ba and 3 Ta. Through its 6 S, each Ta shares faces with 5 to 7 Ba and 1 to 2 Ta, an edge with 0 to 1 Ba, and corners with 4 to 6 Ba.", "No moments survive from a start with parallel spins.", "The band gap is direct, at Γ.", "At its size, the gap in r²SCAN+rVV10 is typically 20 to 40% too narrow, by our tests, and can be under half the real one."], "on_the_method": {"known_error": "On compounds with a large volume per atom in our tests, it missed measured formation enthalpies by 0.06 eV per atom and volumes by 1.7% on average. Its competing phases and elements may have used any of our builds. Put on one zero, their energies agreed within 0.13 meV per atom in nine of ten, but about one magnetic run in fifty ended in another state."}}, "run_times": {"relaxation_and_ground_state": ["The learned potential PET-MAD, first guess at the structure, which DFT may not use (43 atoms): 19 s on 4 vCPUs (AMD EPYC).", "r²SCAN+rVV10 single point, 8 runs (43 atoms): from 24 s (16 k-points) to 58 s (48 k-points) on 16 vCPUs (AMD EPYC), summing to 6.0 min.", "r²SCAN+rVV10 relaxation, 5 runs (43 atoms): from 16 s (12 k-points, 2 steps) to 74 s (12 k-points, 10 steps) on 16 vCPUs (AMD EPYC), summing to 3.7 min.", "r²SCAN+rVV10 single point with band energies, 2 runs (43 atoms, 24 k-points): 36 s (bands at 7 k-points) and 1.7 min (bands at 103 k-points) on 16 vCPUs (AMD EPYC).", "r²SCAN+rVV10+SOC single point with band energies (43 atoms, 16 k-points, bands at 11 k-points): 2.0 min on 16 vCPUs (AMD EPYC).", "Together these used 3.8 vCPU-hours."]}}